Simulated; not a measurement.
{"formula": "HfO2", "space_group": "P4_2/mnm", "property": "point defect", "of": {"defect": "Nb on Hf's site"}, "method": {"name": "HSE06 supercell at one k-point, with the atoms held where r²SCAN left them after a search in PBEsol, and corrected for its size", "program": "VASP 6.6.1, with our DFT code for the band gap and the permittivities, and pydefect 0.10.1 for the correction"}, "notes": ["Charges from +1 to −3 were calculated, in a supercell of 72 atoms whose images lie 9.7 Å apart. There, at one mean-value k-point, away from Γ, VASP relaxed 20 defect structures with PBEsol, and then, with r²SCAN, the best at each charge that the defect held. A relaxation stops, often at its first step in the second functional, once it is predicted to gain under 4 meV more in the first or 8 meV in the second, and that gain is counted. One that runs out of steps may have up to 50 meV left. The size correction (after Kumagai and Oba) uses a static permittivity of 25 to 29 by axis.", "Each charge's spin was chosen at a k-point that splits degenerate levels, and in PBEsol unless another came close there, so a higher one may be the true one. Only the nearest neighbours are listed, so longer bonds may be left out.", "The remaining notes are on the crystal's structure and ground state.", "The gap in r²SCAN is typically 20 to 30% too narrow, by our tests."], "caution": "Some of these results are doubtful; see the notes after them.", "structure": {"cell": {"a": 4.838, "c": 3.22}, "sites": [["Hf", "2a", 0, 0, 0], ["O", "4f", 0.3051, 0.3051, 0]], "relaxed_in": "r²SCAN", "starting_structure": "a calculated one from the Materials Project"}, "values": {"host_band_gap_eV": 5.63, "stable_charges": [1, 0, -1, -2, -3], "transition_levels": [{"charges": "+1/0", "above_valence_band_eV": 3.4, "below_conduction_band_eV": 2.24}, {"charges": "0/-1", "above_valence_band_eV": 4.24, "below_conduction_band_eV": 1.4}, {"charges": "-1/-2", "above_valence_band_eV": 5.08, "below_conduction_band_eV": 0.56}, {"charges": "-2/-3", "above_valence_band_eV": 5.61, "below_conduction_band_eV": 0.03}]}, "ground_state": {"method": "r²SCAN", "program": "our DFT code", "energy_above_hull_meV_per_atom": 41, "magnetic_order": "none"}, "notes_on_the_results": {"notes": ["VASP then ran HSE06 on five of the defect's structures and on the perfect cell, with the atoms held. Those are the states that were stable in r²SCAN or might become so, with any other spin that lay lowest in PBEsol but that neither of the two could hold, and the hybrid hasn't tested any other charge. The valence-band top is the perfect cell's highest level, moved by r²SCAN's step from its k-point to the true top, and the gap of 5.6 eV is HSE06's by our DFT code. These values leave out spin–orbit coupling, which hardly changes the ground state's gap.", "As the Fermi level rises through the gap, the defect's charge goes from +1 to 0, then −1, then −2, then −3. (+1/0) lies 3.40 eV above the valence-band top and 2.24 eV below the conduction-band bottom. (0/−1) lies 4.24 eV above the valence-band top and 1.40 eV below the conduction-band bottom. (−1/−2) lies 5.08 eV above the valence-band top and 0.56 eV below the conduction-band bottom. (−2/−3) lies 5.61 eV above the valence-band top and 0.03 eV below the conduction-band bottom.", "Counting from the valence-band top, the study from r²SCAN's energies, in the same gap, has (+1/0) at 3.51 eV; (0/−1) at 4.24 eV; (−1/−2) at 4.91 eV; (−2/−3) at 5.42 eV.", "At a charge of +1, it has 6 O at 2.01 to 2.04 Å, where Hf had 6 O at 2.09 Å. At a charge of 0, with one unpaired electron and 87% of the atoms' spin on one Nb, it has 6 O at 2.04 to 2.12 Å, where Hf had 6 O at 2.09 Å. At a charge of −1, with two unpaired electrons and 91% of the atoms' spin on one Nb, it has 6 O at 2.14 to 2.22 Å, where Hf had 6 O at 2.09 Å. At a charge of −2, with three unpaired electrons and 87% of the atoms' spin on one Nb, it has 6 O at 2.19 to 2.24 Å, where Hf had 6 O at 2.09 Å. At a charge of −3, with two unpaired electrons and 88% of the atoms' spin on one Nb, it has 6 O at 2.09 to 2.31 Å, where Hf had 6 O at 2.09 Å.", "Where Nb has a partly filled d or f shell, its levels are less sure, since its structures and spins come from semilocal functionals, and a hybrid too can misplace such a shell. That near the conduction-band bottom, and at so high a charge, (−2/−3) may not lie in the gap at all, given the error of the correction for the cell's size.", "In the study in r²SCAN, the last electron at a charge of −3 is bound hardly more deeply, if at all, than one that traps itself in the perfect crystal, which gains 0.15 eV with its self-interaction avoided. So it may belong or pass to the host, and that charge may not be stable. HSE06 often makes so wide a gap too narrow, by a few tenths of an eV or, in the widest, by over 2 eV, so levels may lie further from one edge or both than is given, and one just inside the true gap may be missed.", "The remaining notes are on the crystal's structure and ground state.", "The crystal lies 41 meV per atom above another structure of this formula, a measured one (COD 1528988) in space group P2_1/c."], "on_the_method": {"known_error": "Twenty donors' levels were 0.13 eV from measured ones on average, but the eight deeper than 0.1 eV were 0.3 off and the worst 1.2."}}, "run_times": {"this_property": ["Our DFT code, r²SCAN single point (6 atoms, 175 k-points): 6 s on 4 vCPUs (Intel Xeon).", "Our DFT code, HSE06 single point with band energies (6 atoms, 64 k-points, bands at 1 k-point): 12 s on 16 vCPUs (Intel Xeon).", "Our DFT code, r²SCAN single point with band energies (6 atoms, 250 k-points, bands at 4 k-points): 4 s on 4 vCPUs (Intel Xeon).", "Our DFT code, r²SCAN DFPT Γ-point phonons, permittivity and Born charges with their ground state (6 atoms, 175 k-points, further k-points of its own for the field's response): 26 s on 4 vCPUs (Intel Xeon).", "pydefect, finite-size charge corrections, 26 runs: 1 to 2 s each on 4 vCPUs (AMD EPYC), summing to 51 s.", "Its runs, timed or not, include those on the perfect crystal, and the semilocal search for the defect's structures."]}}